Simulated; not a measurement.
{"step": "CH3F* → CH3* + F*", "face": "tetragonal MoSi₂(112)", "about": "Part of a network of reactions for the thermal atomic layer deposition of MoSi2 on itself. The slab was cut from the crystal at rev-vdW-DF2's lattice (a = 3.215, c = 7.867 Å), and is 8.3 Å thick, with its lowest 57% of atoms held and Si outermost. In rev-vdW-DF2 it had the lowest surface energy of 19 endings of 9 low-index faces that aren't polar, each in its smallest cell, at chemical potentials midway between those of the film's equilibria with its two neighbouring solids. In rev-vdW-DF2's tests of this slab with Cl, CO and an adatom, a finer k-mesh than the energies' moved an energy of adsorption by up to 0.02 eV (1.8%), a wider cell (where the site was the same) by 0.03 eV (2.3%), and more held layers by 0.09 eV (7.4%), where the percentages are of those energies' mean size. Its outer atoms shift off their symmetric places, in patterns that lie within 0.02 eV a cell of one another. The film is taken to be this form of the crystal, though it may grow in another, or be amorphous.", "method": "Plane-wave PAW DFT in our DFT code. rev-vdW-DF2 made the structures and vibrations, from starts that learned potentials proposed, and r²SCAN+rVV10, optB88-vdW and RPBE are single points on those structures. optB88-vdW is close kin to rev-vdW-DF2, so their agreement shows little, and RPBE has no dispersion, so it binds large fragments too weakly. A star marks what is adsorbed. Each fragment is alone in its cell on a clean face, where a film that grows is crowded and rough. Energies are electronic, with no zero-point energy unless they say so. The slab is Mo24Si60, with its lowest 48 atoms held, in a cell of 1.24 nm² by 25 Å, with a dipole correction. Its k-mesh is 2×2 shifted for structures and 3×3 for energies, which are extrapolated from a Gaussian smearing of 0.2 eV. Each energy had a search for lower electronic states. rev-vdW-DF2's also tested for a magnet, and the other methods have spin only where it found one. Wavenumbers are with the slab held still, so by the reduced mass the stretch of a bond to one of its atoms is too low, by up to about half where that atom is much the lighter. Reactants and products are each at their lowest found, and apart, from runs that aren't among those timed here. Free molecules and solids were relaxed in rev-vdW-DF2 too, in cells and meshes of their own, and each method has one cutoff for them and the slab. Atoms count as bonded within 1.22 times the sum of their covalent radii plus 0.1 Å, and hollows of different stacking aren't told apart.", "search": "The learned potential PET-MAD began 18 scans and 40 guesses with the bonds half made, and refined the lowest, which it also tried at 24 other places. Another learned potential climbed from 32 copies of the lowest tops. DFT tried 4 of the lowest paths, and a lower one may exist. Moves between sites and conformers are taken to be faster than the step. One calculator jumped between all these structures, which is the likely cause of any warning on its trajectory's energy.", "known_errors": ["Against 15 barriers of small molecules on Ru, Rh, Ir and NiAl, derived from measurements (three are those of functionals that match molecular beams, one of them RPBE), the mean absolute error was 0.41 eV (46% of the mean size) in rev-vdW-DF2, 0.50 (55%) in r²SCAN+rVV10, 0.35 (39%) in optB88-vdW and 0.16 (18%) in RPBE. On average rev-vdW-DF2 put the 7 from the gas 0.56 eV (77%) too low, the 5 splittings on the surface 0.29 eV (31%) too low and the 3 recombinations 0.28 eV (22%) too high. In rev-vdW-DF2, 29 differences between them of over 0.2 eV (0.87 on average) were 58% off, and 86% had the right sign. So rev-vdW-DF2 missed our pass mark (0.2 eV and 25%, with differences under 50% off and 85% right in sign). RPBE met it. Trends between faces are barely tested. No measured case had a halogen, a precursor or a large ligand, or was on Mo or a silicide.", "A random 162 steps were searched again on PET-MAD alone, about three times as hard and from another seed. In rev-vdW-DF2 its top was over 0.1 eV lower (about 14% of a typical barrier) in 24, and that much higher in 11. Only 10 of the lower ones were converged saddles that lead to the products, and those were at most 0.5 eV lower.", "As a test of the program alone, VASP made r²SCAN+rVV10 single points on the same structures for 1099 steps of smaller fragments without spin. Its barriers differed from our DFT code's by a mean 0.004 eV (0.6% of their mean size), and by at most 0.03."], "outcome": "The top is a saddle that was converged on DFT's forces, with a negative curvature along its mode. DFT relaxations from its two sides gave the structures before and after it. Those could stop at 0.05 eV/Å, so either may be a shelf and no true minimum.", "top_above_the_reactants_eV": {"rev-vdW-DF2": 0.5, "r²SCAN+rVV10": 0.49, "optB88-vdW": 0.48, "RPBE": 0.6, "range": "0.12 eV, 23% of their mean size (0.02 eV without RPBE)"}, "top_above_the_free_molecule_eV": {"rev-vdW-DF2": 0.27, "r²SCAN+rVV10": 0.24, "optB88-vdW": 0.21, "RPBE": 0.67, "range": "0.46 eV, 132% of their mean size (0.06 eV without RPBE)", "signs": "agree"}, "reaction_energy_eV": {"rev-vdW-DF2": -2.99, "r²SCAN+rVV10": -3.28, "optB88-vdW": -3.02, "RPBE": -2.93, "range": "0.35 eV, 11% of their mean size (0.29 eV without RPBE)", "signs": "agree"}, "rates": {"about": "By transition-state theory, at kT/h over the highest in free energy of the top and the two sides, with no tunnelling, diffusion or count of equivalent paths. Where two fragments meet, a constant is per site, and is to be multiplied by both coverages. The adsorbate's atoms vibrate harmonically on a rigid slab, with imaginary modes and those under 50 cm⁻¹ raised to that, which understates the entropy of what is loosely bound.", "°C": [200, 300, 400], "forward": {"rev-vdW-DF2_zero_point_change_to_the_top_eV": -0.08, "rev-vdW-DF2_prefactor_over_the_top_at_300_°C_per_s": "8.5e+11", "log10_rate_constant_per_s": {"rev-vdW-DF2": [7.5, 8.3, 8.9], "r²SCAN+rVV10": [7.6, 8.4, 8.9], "optB88-vdW": [7.7, 8.5, 9.0], "RPBE": [6.4, 7.4, 8.1], "range": [1.3, 1.1, 0.9], "range_without_RPBE": [0.2, 0.2, 0.1]}}, "backward": {"rev-vdW-DF2_zero_point_change_to_the_top_eV": -0.04, "rev-vdW-DF2_prefactor_over_the_top_at_300_°C_per_s": "5.5e+13", "log10_rate_constant_per_s": {"rev-vdW-DF2": [-23.1, -16.6, -12.0], "r²SCAN+rVV10": [-26.1, -19.1, -14.1], "optB88-vdW": [-23.2, -16.7, -12.1], "RPBE": [-23.5, -17.0, -12.3], "range": [3.0, 2.5, 2.1], "range_without_RPBE": [3.0, 2.5, 2.1]}}, "from_the_gas": {"about": "Of an ideal gas that is trapped at every collision, and then either leaves or takes this step, on 15 sites a nm².", "collisions_per_site_and_s_at_10_Pa": [14000.0, 13000.0, 12000.0], "log10_chance_per_collision": {"rev-vdW-DF2": [-4.7, -4.1, -3.6], "r²SCAN+rVV10": [-4.3, -3.8, -3.3], "optB88-vdW": [-4.0, -3.5, -3.1], "RPBE": [-8.9, -7.6, -6.6], "range": [4.9, 4.1, 3.5], "range_without_RPBE": [0.7, 0.6, 0.5]}}}, "in_rev-vdW-DF2": {"apart": {"CH3F*": "no bond to the slab", "CH3*": "C to 1 Si", "F*": "F to 1 Si"}, "along_the_path": {"before": {"eV_against_the_top_on_the_structures_mesh": -0.49, "parting_C1–F5_Å": 1.41, "bonded": "no bond to the slab"}, "top": {"eV_against_the_top_on_the_structures_mesh": 0.0, "parting_C1–F5_Å": 1.82, "bonded": "F to 1 Si"}, "after": {"eV_against_the_top_on_the_structures_mesh": -3.39, "parting_C1–F5_Å": 4.48, "bonded": "C to 1 Si; F to 1 Si"}}, "at_the_top": {"bonds_to_the_slab_Å": {"F5–Si(s)": [1.78]}, "own_bonds_Å": {"C1–H2": 1.09, "C1–H3": 1.09, "C1–H4": 1.09}, "bader_charge_e": -0.4, "bader_charges_e": {"C1": 0.11, "H2": 0.08, "H3": 0.08, "H4": 0.08, "F5": -0.75}, "work_function_eV": {"clean": 4.58, "with_it": 4.08}, "moment_of_the_cell_μB": 0.39, "largest_move_of_a_slab_atom_Å": 0.05, "wavenumbers_cm-1": "411i 39 71 80 133 158 358 754 771 1083 1365 1369 3017 3189 3199", "structure_Å": "C1 0.00 0.00 2.80; H2 -0.96 0.23 2.35; H3 0.46 -0.95 2.52; H4 0.24 0.42 3.77; F5 1.05 1.13 1.82; Si(s) 1.16 1.13 0.04"}}, "notes": ["No barrier was sought between the gas and its adsorbed state."], "doubts": ["Some of these results are doubtful; see the notes after them."], "notes_on_the_results": {"doubts": ["The top has a force of 0.40 eV/Å in the run that gave its energy."]}, "run_times": ["a search for a fragment's poses with the learned potential PET-MAD (89 atoms): 252 s on 16 vCPUs (AMD EPYC).", "a search for a step's saddles with the learned potential PET-MAD (89 atoms): 1,862 s on 16 vCPUs (AMD EPYC).", "rev-vdW-DF2 search for a saddle and its ends in our DFT code, with the learned potential PET-MAD choosing the steps, 2 runs (89 atoms): 682 to 1,297 s each on 16 vCPUs (AMD EPYC).", "rev-vdW-DF2 relaxation of a slab in our DFT code (84 atoms): 23 s on 16 vCPUs (AMD EPYC).", "rev-vdW-DF2 single point on a slab in our DFT code, with a search for lower electronic states, 3 runs (84 to 89 atoms): 16 to 317 s each on 16 vCPUs (AMD EPYC).", "r²SCAN+rVV10 single point on a slab in our DFT code, with a search for lower electronic states, 2 runs (84 to 89 atoms): 92 to 493 s each on 16 vCPUs (AMD EPYC).", "optB88-vdW single point on a slab in our DFT code, with a search for lower electronic states, 2 runs (84 to 89 atoms): 29 to 213 s each on 16 vCPUs (AMD EPYC).", "RPBE single point on a slab in our DFT code, with a search for lower electronic states, 2 runs (84 to 89 atoms): 41 to 170 s each on 16 vCPUs (AMD EPYC).", "searches for saddles and their ends with a learned potential, and not DFT (89 atoms): 35 s on one shared H100.", "rev-vdW-DF2 force constants of an adsorbate by finite differences in our DFT code (89 atoms): 450 s on 16 vCPUs (AMD EPYC)."]}